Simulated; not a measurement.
{"formula": "Ce3YS4", "space_group": "Pm-3m", "property": "band gap", "method": {"name": "HSE06, without phonons or spin–orbit coupling", "program": "dft", "known_error": "In our tests HSE06 left no gap in two magnets that are measured to have one of about 1 eV or more."}, "notes": ["The calculation keeps the crystal's symmetry, so it could miss a gap that needs orbitals or charges to order, or atoms to pair.", "The remaining notes are on the crystal's structure and ground state.", "r²SCAN leaves the 4f electron of trivalent Ce at the Fermi level, which can make an insulator a metal. A partly filled 4f shell has several states in r²SCAN, and a calculation can end in one that is up to 0.1 eV per atom above the lowest.", "r²SCAN can give a metal moments that are too large, or that the real one lacks, and can choose the wrong order."], "caution": "The crystal's structure or ground state is in some doubt; see the notes after the results.", "values": {"band_gap_eV": 0.0}, "structure": {"cell": {"a": 5.735}, "sites": [["Ce", "3c", 0, 0.5, 0.5], ["Y", "1a", 0, 0, 0], ["S", "1b", 0.5, 0.5, 0.5], ["S", "3d", 0.5, 0, 0]], "relaxed_in": "r²SCAN", "starting_structure": "a calculated one from the Alexandria database"}, "ground_state": {"method": "r²SCAN", "program": "dft", "energy_above_hull_meV_per_atom": 22, "band_gap_eV": 0.0, "magnetic_order": "antiferromagnetic", "kind_of_order_is_decided_in_this_method": false}, "notes_on_the_results": {"notes": ["The remaining notes are on the crystal's structure and ground state.", "Another structure of this formula, one built by analogy with a form of Sm₃YS₄, in space group C2/m, lies 19 meV per atom below the crystal.", "The magnetic order is undecided, since the lowest states are too close to rank with confidence."]}, "run_times": {"this_property": ["HSE06 single point with band energies (16 atoms, 75 k-points, bands at 8 k-points, spin-polarised): 11 min on 16 vCPUs (AMD EPYC).", "PBEsol+U single point, 2 runs (16 atoms, 8 k-points, spin-polarised): 35 s each on 4 vCPUs (Intel Xeon).", "PBEsol+U search for the lowest filling of the orbitals (16 atoms, 8 k-points, spin-polarised, light settings): 2.5 min on 4 vCPUs (Intel Xeon).", "HSE06 single point with band energies, with its SCF unconverged, 2 runs (16 atoms, 75 k-points, bands at 8 k-points, spin-polarised): 3.1 to 20 min each on 32 vCPUs.", "Together these used 16 vCPU-hours."]}}